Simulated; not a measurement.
{"formula": "Pb3Ga3Ge2SbO14", "space_group": "P321", "property": "large polarons", "method": {"name": "r²SCAN, by Fröhlich's model and Feynman's solution of it, from the band masses, the Born charges and the vibrations at Γ", "program": "dft", "known_error": "In our tests on six simple semiconductors and halides, the electrons' coupling lay within 20% of the value that follows from measurements in five (listed by Devreese, arXiv:cond-mat/0004497) and was half of it in CuCl (whose measured phonon we took from memory), and holes, edges of d or f bands and compounds of Pb, Bi or Po weren't tested."}, "notes": ["Spin–orbit coupling is left out. Where an edge is made of the levels of Pb or Sb, other than s levels, it can change that carrier's mass severalfold, and the other values change with the mass.", "Masses are in electron masses, at the polar phonons' energy from each band edge, and α is the Fröhlich coupling. The model leaves out short-range forces, which can trap a carrier whatever its α.", "Here k is in the reciprocal vectors of the cell that is given.", "The remaining notes are on the crystal's structure and ground state.", "The gap in r²SCAN is typically 20 to 30% too narrow, by our tests.", "With spin–orbit coupling a gap in r²SCAN is usually too narrow, so it needn't be nearer the real one than the gap without."], "caution": "Some of these results are doubtful; see the notes after them.", "values": {"electron_frohlich_coupling": null, "electron_polaron_binding_meV": null, "electron_polaron_mass_m_e": null, "hole_frohlich_coupling": null, "hole_polaron_binding_meV": null, "hole_polaron_mass_m_e": null, "mean_longitudinal_polar_phonon_meV": null}, "structure": {"cell": {"a": 8.465, "c": 5.126}, "sites": [["Pb", "3e", 0.4207, 0, 0], ["Ga", "3f", 0.7523, 0, 0.5], ["Ge", "2d", "1/3", "2/3", 0.4758], ["Sb", "1a", 0, 0, 0], ["O", "2d", "1/3", "2/3", 0.8114], ["O", "6g", 0.0903, 0.2164, 0.7692], ["O", "6g", 0.1655, 0.7041, 0.3308]], "relaxed_in": "r²SCAN", "starting_structure": "a calculated one from the Materials Cloud three-dimensional crystals database, as copied in the data set Massive Atomic Diversity"}, "ground_state": {"method": "r²SCAN", "program": "dft", "energy_above_hull_meV_per_atom": 0, "magnetic_order": "none"}, "notes_on_the_results": {"notes": ["A polar vibration is so soft that the coupling depends on small errors in the forces. The lowest polar one lies at 12 cm⁻¹, and its kinetic energy is 78% Pb and 13% O. Adding (2.5 meV)² to the square of each vibration's energy changes the coupling by more than our limit of 8%.", "ε∞ is 4.12 and ε₀ is too large to be sure of, and 1/ε∞ − 1/ε₀, as a mean over directions, is 0.235. The longitudinal polar modes that screen most lie between 5 and 98 meV. One mean stands for them only roughly. Of all this, only ε∞ counts as a value.", "Electrons, at A: the conductivity mass is 0.52, and α uses ⟨√m⟩² = 0.52. Summed over the polar modes, α is 4.37, and with a mean phonon of 28 meV the length √(ħ/2mω) is 16.3 Å. The polaron is bound by 128 meV, and its mass is 1.5. None of these numbers for the electrons counts as a value, since they rest on that soft vibration.", "Holes, at a point near k = (0, 0, 0.2): the conductivity mass is 1.7, and α uses ⟨√m⟩² = 1.7. Summed over the polar modes, α is 7.99, and with a mean phonon of 28 meV the length √(ħ/2mω) is 8.9 Å. The polaron is bound by 267 meV, and its mass is 55. The polaron's binding and mass are unsure, since so strongly coupled a carrier may well trap itself and hop, which a large polaron's model doesn't describe. None of these numbers for the holes counts as a value, since they rest on that soft vibration.", "The lowest vibration at Γ, at 12 cm⁻¹, is too near zero to tell whether the crystal would distort."]}, "run_times": {"this_property": ["r²SCAN DFPT Γ-point phonons, permittivity and Born charges with their ground state (23 atoms, 36 k-points, further k-points of its own for the field's response): 69 s on 16 vCPUs (Intel Xeon).", "r²SCAN single point with band energies, 2 runs (23 atoms, 36 k-points): 10 s (bands at 56 k-points) and 20 s (bands at 70 k-points) on 16 vCPUs.", "Together these used 26 vCPU-minutes."]}}